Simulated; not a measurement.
{"formula": "Sb2O5", "space_group": "C2/c", "property": "infrared spectrum", "method": {"name": "r²SCAN, from the harmonic vibrations at Γ and the Born charges", "program": "dft", "known_error": "In our tests of r²SCAN on 200 measured infrared and Raman lines of 41 crystals, half of the frequencies were within 1.6% and nine in ten within 7%, soft ones worst, but no intensity was compared with a measurement."}, "notes": ["By symmetry, the optical modes are 10Ag + 11Bg, seen in Raman spectra alone; and 9Au + 9Bu, seen in infrared spectra alone.", "The lines are at their harmonic, transverse frequencies. Stability away from Γ wasn't calculated. Intensities are areas, averaged over directions and for a mole of the formula as it's written. A relative one has the largest as 100, and is null where symmetry forbids the line. Brackets give the direction of the field that is absorbed. Only the main shares of the kinetic energy are given. A line with no motion named may still stretch bonds.", "The values leave out spin–orbit coupling.", "The remaining notes are on the crystal's structure and ground state.", "The gap in r²SCAN is typically 20 to 30% too narrow, by our tests."], "values": {"infrared_active_lines": 18, "strongest_line_cm-1": 774, "its_intensity_km_per_mol": 888, "total_intensity_km_per_mol": 5711, "highest_polar_longitudinal_frequency_cm-1": 907, "lines": [{"frequency_cm-1": 118, "symmetry": "Ag", "relative_intensity": null, "raman_active": true, "kinetic_energy": "Sb 89%"}, {"frequency_cm-1": 119, "symmetry": "Bg", "relative_intensity": null, "raman_active": true, "kinetic_energy": "Sb 89%"}, {"frequency_cm-1": 141, "symmetry": "Bg", "relative_intensity": null, "raman_active": true, "kinetic_energy": "Sb 93%"}, {"frequency_cm-1": 181, "symmetry": "Ag", "relative_intensity": null, "raman_active": true, "kinetic_energy": "Sb 63%, O 37%"}, {"frequency_cm-1": 194, "symmetry": "Bu (⊥ b)", "relative_intensity": 26, "raman_active": false, "kinetic_energy": "O 93%"}, {"frequency_cm-1": 199, "symmetry": "Au (∥ b)", "relative_intensity": 10, "raman_active": false, "kinetic_energy": "Sb 84%, O 16%"}, {"frequency_cm-1": 221, "symmetry": "Ag", "relative_intensity": null, "raman_active": true, "kinetic_energy": "O 60%, Sb 40%"}, {"frequency_cm-1": 222, "symmetry": "Bu (⊥ b)", "relative_intensity": 48, "raman_active": false, "kinetic_energy": "O 77%, Sb 23%"}, {"frequency_cm-1": 228, "symmetry": "Bg", "relative_intensity": null, "raman_active": true, "kinetic_energy": "O 95%"}, {"frequency_cm-1": 233, "symmetry": "Au (∥ b)", "relative_intensity": 11, "raman_active": false, "kinetic_energy": "O 81%, Sb 19%"}, {"frequency_cm-1": 239, "symmetry": "Bu (⊥ b)", "relative_intensity": 15, "raman_active": false, "kinetic_energy": "Sb 63%, O 37%"}, {"frequency_cm-1": 271, "symmetry": "Au (∥ b)", "relative_intensity": 20, "raman_active": false, "kinetic_energy": "O 58%, Sb 42%"}, {"frequency_cm-1": 281, "symmetry": "Ag", "relative_intensity": null, "raman_active": true, "kinetic_energy": "O 55%, Sb 45%"}, {"frequency_cm-1": 287, "symmetry": "Bg", "relative_intensity": null, "raman_active": true, "kinetic_energy": "Sb 74%, O 26%"}, {"frequency_cm-1": 316, "symmetry": "Bu (⊥ b)", "relative_intensity": 20, "raman_active": false, "kinetic_energy": "O 94%"}, {"frequency_cm-1": 326, "symmetry": "Bg", "relative_intensity": null, "raman_active": true, "kinetic_energy": "O 99%"}, {"frequency_cm-1": 327, "symmetry": "Ag", "relative_intensity": null, "raman_active": true, "kinetic_energy": "O 90%"}, {"frequency_cm-1": 338, "symmetry": "Au (∥ b)", "relative_intensity": 43, "raman_active": false, "kinetic_energy": "O 57%, Sb 43%"}, {"frequency_cm-1": 407, "symmetry": "Bu (⊥ b)", "relative_intensity": 43, "raman_active": false, "kinetic_energy": "O 71%, Sb 29%"}, {"frequency_cm-1": 420, "symmetry": "Bg", "relative_intensity": null, "raman_active": true, "kinetic_energy": "O 96%"}, {"frequency_cm-1": 432, "symmetry": "Ag", "relative_intensity": null, "raman_active": true, "kinetic_energy": "O 75%, Sb 25%"}, {"frequency_cm-1": 446, "symmetry": "Au (∥ b)", "relative_intensity": 45, "raman_active": false, "kinetic_energy": "O 90%", "motion": "stretches Sb–O"}, {"frequency_cm-1": 450, "symmetry": "Bg", "relative_intensity": null, "raman_active": true, "kinetic_energy": "O 79%, Sb 21%"}, {"frequency_cm-1": 470, "symmetry": "Au (∥ b)", "relative_intensity": 2, "raman_active": false, "kinetic_energy": "O 96%", "motion": "stretches Sb–O"}, {"frequency_cm-1": 486, "symmetry": "Bu (⊥ b)", "relative_intensity": 53, "raman_active": false, "kinetic_energy": "O 95%", "motion": "stretches Sb–O"}, {"frequency_cm-1": 487, "symmetry": "Ag", "relative_intensity": null, "raman_active": true, "kinetic_energy": "O 88%"}, {"frequency_cm-1": 490, "symmetry": "Au (∥ b)", "relative_intensity": 11, "raman_active": false, "kinetic_energy": "O 84%, Sb 16%"}, {"frequency_cm-1": 495, "symmetry": "Bg", "relative_intensity": null, "raman_active": true, "kinetic_energy": "O 97%", "motion": "stretches Sb–O"}, {"frequency_cm-1": 517, "symmetry": "Bu (⊥ b)", "relative_intensity": 80, "raman_active": false, "kinetic_energy": "O 93%", "motion": "stretches Sb–O"}, {"frequency_cm-1": 540, "symmetry": "Ag", "relative_intensity": null, "raman_active": true, "kinetic_energy": "O 93%", "motion": "stretches Sb–O"}, {"frequency_cm-1": 583, "symmetry": "Au (∥ b)", "relative_intensity": 24, "raman_active": false, "kinetic_energy": "O 96%", "motion": "stretches Sb–O"}, {"frequency_cm-1": 584, "symmetry": "Ag", "relative_intensity": null, "raman_active": true, "kinetic_energy": "O 97%", "motion": "stretches Sb–O"}, {"frequency_cm-1": 657, "symmetry": "Bg", "relative_intensity": null, "raman_active": true, "kinetic_energy": "O 99%", "motion": "stretches Sb–O"}, {"frequency_cm-1": 734, "symmetry": "Bg", "relative_intensity": null, "raman_active": true, "kinetic_energy": "O 94%", "motion": "stretches Sb–O"}, {"frequency_cm-1": 774, "symmetry": "Bu (⊥ b)", "relative_intensity": 100, "raman_active": false, "kinetic_energy": "O 94%", "motion": "stretches Sb–O"}, {"frequency_cm-1": 787, "symmetry": "Ag", "relative_intensity": null, "raman_active": true, "kinetic_energy": "O 94%", "motion": "stretches Sb–O"}, {"frequency_cm-1": 801, "symmetry": "Bu (⊥ b)", "relative_intensity": 48, "raman_active": false, "kinetic_energy": "O 97%", "motion": "stretches Sb–O"}, {"frequency_cm-1": 859, "symmetry": "Bg", "relative_intensity": null, "raman_active": true, "kinetic_energy": "O 97%", "motion": "stretches Sb–O"}, {"frequency_cm-1": 862, "symmetry": "Au (∥ b)", "relative_intensity": 43, "raman_active": false, "kinetic_energy": "O 97%", "motion": "stretches Sb–O"}]}, "structure": {"cell": {"a": 12.697, "b": 4.807, "c": 5.447, "beta": 103.74}, "sites": [["Sb", "8f", 0.1381, 0.241, 0.2805], ["O", "4e", 0, 0.4191, 0.25], ["O", "8f", 0.1029, 0.0848, 0.951], ["O", "8f", 0.2026, 0.4209, 0.6234]], "relaxed_in": "r²SCAN", "starting_structure": "a measured one from the Crystallography Open Database"}, "ground_state": {"method": "r²SCAN", "program": "dft", "energy_above_hull_meV_per_atom": 0, "magnetic_order": "none"}, "notes_on_the_results": {"notes": ["The Born charges, as means over directions and each element's atoms, are 5.10 for Sb and −2.04 for O."]}, "run_times": {"this_property": ["r²SCAN DFPT Γ-point phonons, permittivity and Born charges with their ground state (14 atoms, 162 k-points, 162-point k-mesh for the density and further k-points of its own for the field's response): 1.8 min on 16 vCPUs (AMD EPYC)."]}}